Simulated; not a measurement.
{"series": "ZrO2 with 4 X on cation sites, in a cell of 32 formula units, as a (111) film at +2% strain", "what_changes": "the element X", "about": "These values are gathered from the members' own records, and the series may have further members that aren't given here. A pair of members is compared in the methods that have both. The methods disagree on it if two put it in opposite orders, each by more than any stated margin, and it's otherwise too close to tell if one is within that margin. Signs are counted likewise. A percentage is null where the mean size is within the margin. Agreement between methods doesn't show that they're right.", "quantities": [{"quantity": "the monoclinic (P2₁/c) phase's energy over that of the polar phase in the film's named orientation, in meV per formula unit"}, {"quantity": "the tetragonal (P4₂/nmc) phase's energy over that of the polar phase in the film's named orientation, in meV per formula unit"}, {"quantity": "the best-oriented polar phase's energy over that of the polar phase in the film's named orientation, in meV per formula unit"}, {"quantity": "the polar phase's gap, in eV", "methods_and_checks": ["DFT, from structures that the learned potential PET-MAD proposed. Each semilocal functional has its own relaxations, and any other method is a single point on those of r²SCAN+rVV10. A film is a bulk cell, strained from its own composition's stress-free polar phase. The gap counts a defect's level. The nearest checks against measurements follow. The HSE06 gap, against a film of Hf0.5Zr0.5O2: 6% too high on 1 value (mark 10%). This met our marks."], "agreement": {"margin": 0.03, "all methods": {"on_each_pair's_order": {"agree": 1, "disagree": 0}}}}, {"quantity": "the barrier to uniform reversal by the tetragonal structure, in meV per formula unit"}, {"quantity": "the barrier to uniform reversal across the cation planes, in meV per formula unit"}, {"quantity": "the barrier on the lowest free path found, in meV per formula unit"}, {"quantity": "the polarisation that reverses by the tetragonal structure, in μC/cm²", "methods_and_checks": ["DFT, from structures that the learned potential PET-MAD proposed. Each semilocal functional has its own relaxations, and any other method is a single point on those of r²SCAN+rVV10. A film is a bulk cell, strained from its own composition's stress-free polar phase. The nearest checks against measurements follow, for r²SCAN+rVV10. The polarisation by the tetragonal route, against spontaneous ones inferred from Y-doped HfO2 films: 12% off on 3 values (mark 20%). This met our marks. That polarisation, against √3 times the remanent one of (111) HfO2 films with Ce, Y or Zr: 2.1 times as large on 5 values (mark 20%); the changes are 46% off; 2 of 2 go the right way. This missed our marks. A remanent value counts only the part of a film that is polar and switches."]}, {"quantity": "the polarisation that reverses across the cation planes, in μC/cm²", "methods_and_checks": ["DFT, from structures that the learned potential PET-MAD proposed. Each semilocal functional has its own relaxations, and any other method is a single point on those of r²SCAN+rVV10. A film is a bulk cell, strained from its own composition's stress-free polar phase. The nearest checks against measurements follow, for r²SCAN+rVV10. The polarisation by the tetragonal route, against spontaneous ones inferred from Y-doped HfO2 films: 12% off on 3 values (mark 20%). This met our marks. That polarisation, against √3 times the remanent one of (111) HfO2 films with Ce, Y or Zr: 2.1 times as large on 5 values (mark 20%); the changes are 46% off; 2 of 2 go the right way. This missed our marks. A remanent value counts only the part of a film that is polar and switches."]}]}